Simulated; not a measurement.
{"formula": "Ba4Pt2Au5", "space_group": "P2/m", "property": "Bader charges", "method": {"name": "r²SCAN, with Bader's analysis of the density", "program": "our DFT code", "known_error": "In our tests on over 100 crystals, our DFT code's and VASP's mean charges of an element differed by 0.01 e in the median, and by about 0.3 e at most, in perchlorates, where our DFT code's match a calculation with all the electrons."}, "notes": ["Sites are numbered by element in the order of the structure's list, and are given only where an element's atoms differ by 0.05 e or more.", "A Bader charge is not an oxidation state: in a salt it's usually smaller, and in an alloy it also counts how the atoms share the space.", "Our own script averages the atoms' charges, and gives any maximum of the density on a bond between two like atoms of a non-metal or metalloid to those atoms.", "Electrons between the atoms, as in an electride, count as an atom's unless the density has a maximum there.", "The values leave out spin–orbit coupling."], "values": {"mean_charges_e": {"Ba": 1.35, "Pt": -0.91, "Au": -0.72}, "charges_of_unlike_sites_e": {"Au1": -0.6, "Au2": -0.78, "Au3": -0.72}, "mean_basin_volumes_Å3": {"Ba": 26.2, "Pt": 27.3, "Au": 31.4}}, "structure": {"cell": {"a": 7.705, "b": 4.381, "c": 9.397, "beta": 93.62}, "sites": [["Ba", "2m", 0.247, 0, 0.3859], ["Ba", "2m", 0.2852, 0, 0.8576], ["Pt", "2n", 0.4506, 0.5, 0.6324], ["Au", "1b", 0, 0.5, 0], ["Au", "2n", 0.0927, 0.5, 0.6326], ["Au", "2n", 0.3314, 0.5, 0.1301]], "relaxed_in": "r²SCAN", "starting_structure": "a calculated one from the Alexandria database"}, "ground_state": {"method": "r²SCAN", "program": "our DFT code", "energy_above_hull_meV_per_atom": 68, "magnetic_order": "none"}, "run_times": {"this_property": ["Our DFT code, r²SCAN single point with Bader charges (11 atoms, 280 k-points): 23 s on 16 vCPUs (Intel Xeon)."]}}